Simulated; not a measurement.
{"formula": "La4SeBr5", "space_group": "C2/m", "property": "electric field gradients and quadrupole couplings", "method": {"name": "r²SCAN+rVV10", "program": "dft", "known_error": "In our tests on 74 crystals, 83 quadrupole couplings of various elements lay typically 10% from the measured ones, and within 25% four times in five, though small ones can be far off."}, "notes": ["The gradients are for atoms at rest. Vzz is the tensor's principal value of largest size. A coupling is the size of eQVzz/h, for the isotope's tabulated quadrupole moment Q (Stone, IAEA, INDC(NDS)-0833, 2021). A site's number counts its element's sites in the structure's order."], "caution": "Some of these results are doubtful; see the notes after them.", "values": {"sites": {"La1": {"Vzz_1e21_V_per_m2": -4.38, "asymmetry": 1.0, "isotope": "139La", "quadrupole_coupling_size_MHz": 21.8, "highest_NQR_line_MHz": 4.17}, "La2": {"Vzz_1e21_V_per_m2": 1.79, "asymmetry": 0.68, "isotope": "139La", "quadrupole_coupling_size_MHz": 8.9, "highest_NQR_line_MHz": 1.81}, "Se": {"Vzz_1e21_V_per_m2": 2.73, "asymmetry": 0.02}, "Br1": {"Vzz_1e21_V_per_m2": -11.8, "asymmetry": 0.12, "Vzz_axis": "at 90° to its shortest bond (to La)", "isotope": "79Br", "quadrupole_coupling_size_MHz": 88.2, "highest_NQR_line_MHz": 44.2}, "Br2": {"Vzz_1e21_V_per_m2": 4.01, "asymmetry": 0.16, "Vzz_axis": "towards a neighbouring La", "isotope": "79Br", "quadrupole_coupling_size_MHz": 29.9, "highest_NQR_line_MHz": 15.0}, "Br3": {"Vzz_1e21_V_per_m2": 1.08, "asymmetry": 0.09, "Vzz_axis": "at 60° to its shortest bond (to La)", "isotope": "79Br", "quadrupole_coupling_size_MHz": 8.03, "highest_NQR_line_MHz": 4.02}}}, "structure": {"cell": {"a": 18.689, "b": 4.138, "c": 8.713, "beta": 105.9}, "sites": [["La", "4i", 0.1583, 0, 0.0824], ["La", "4i", 0.5019, 0, 0.2319], ["Se", "2a", 0, 0, 0], ["Br", "2c", 0, 0, 0.5], ["Br", "4i", 0.3311, 0, 0.1831], ["Br", "4i", 0.3287, 0, 0.6519]], "relaxed_in": "r²SCAN+rVV10", "starting_structure": "a calculated one from the Alexandria database"}, "ground_state": {"method": "r²SCAN+rVV10", "program": "dft", "energy_above_hull_meV_per_atom": 27, "magnetic_order": "none"}, "notes_on_the_results": {"notes": ["By Löwdin's projections, Br1's p orbital along the axis of Vzz holds 1.89 electrons, and the two across it 1.74 each on average; Br2's p orbital along the axis of Vzz holds 1.74 electrons, and the two across it 1.79 each on average; Br3's p orbital along the axis of Vzz holds 1.78 electrons, and the two across it 1.78 each on average. These counts move charge from anions to cations, so they compare only between sites with like neighbours, and to about 0.03 electron. In our tests an imbalance of under 0.2 electron followed the gradient poorly.", "At La1, La2 and Se, a coarser mesh of k-points may change the gradient by up to a quarter, or by 0.04 × 10²¹ V/m² where it is small.", "Where the asymmetry is near 1, Vzz's sign and axis say little."]}, "run_times": {"this_property": ["r²SCAN+rVV10 single point with electric field gradients, 2 runs (10 atoms): 42 s (600 k-points) and 50 s (1,280 k-points) on 16 vCPUs (Intel Xeon).", "r²SCAN+rVV10 single point (10 atoms, 288 k-points): 23 s on 16 vCPUs (Intel Xeon).", "Together these used 31 vCPU-minutes."]}}